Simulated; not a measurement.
{"formula": "Mg2OsH6", "space_group": "Fm-3m", "property": "Seebeck coefficient against doping and temperature", "of": {"carriers": "electrons"}, "method": {"name": "Boltzmann equation at a constant relaxation time, on r²SCAN's bands with spin–orbit coupling", "program": "The DFT code and BoltzTraP2 26.3.1", "known_error": "In our only tests with gaps over 1 eV in r²SCAN, on three oxides and TiCoSb, whose gaps reach 2.2 eV, it fell short of all 14 measured coefficients, typically by a third."}, "notes": ["BoltzTraP2 interpolated the bands from 88 k-points that symmetry leaves distinct, and misses further points near the edges by about 1 meV.", "Each mass is that of one parabolic band with as many electrons and the same conductivity or Seebeck coefficient.", "While one sign of carrier conducts, the coefficient depends on how the relaxation time changes with energy, and not on its length. The second set of values has scattering in proportion to the density of states, which in doped crystals missed measurements by more, nearly always falling short, and sometimes had the wrong sign.", "Doping only moves the Fermi level in the static crystal's bands, which is crude at 10²¹ per cm³. Phonon drag and polarons are left out, and whether the crystal can be so doped or so heated isn't calculated.", "The remaining notes are on the crystal's structure and ground state.", "The gap in r²SCAN is typically 20 to 30% too narrow, by our tests.", "With spin–orbit coupling a gap in r²SCAN is usually too narrow, so it needn't be nearer the real one than the gap without."], "caution": "Some of these results are doubtful; see the notes after them.", "values": {"net_doping_per_cm3": [1e+18, 1e+19, 1e+20, 1e+21], "seebeck_coefficient_microvolt_per_K": {"300 K": [-613, -415, -219, -61], "600 K": [-687, -489, -292, -111], "900 K": [-734, -535, -338, -151]}, "seebeck_coefficient_with_scattering_by_density_of_states_microvolt_per_K": {"300 K": [-587, -389, -198, -46], "600 K": [-660, -462, -266, -85], "900 K": [-699, -501, -303, -113]}, "conductivity_over_relaxation_time_1e18_per_ohm_m_s": {"300 K": [0.037, 0.37, 3.7, 36], "600 K": [0.037, 0.37, 3.7, 36], "900 K": [0.036, 0.36, 3.6, 35]}, "fermi_level_above_the_conduction_band_bottom_eV": {"300 K": [-0.12, -0.06, 0.0, 0.15], "600 K": [-0.29, -0.17, -0.05, 0.13], "900 K": [-0.48, -0.31, -0.12, 0.11]}, "conductivity_mass_in_electron_masses": {"300 K": [0.76, 0.76, 0.76, 0.77], "600 K": [0.77, 0.77, 0.77, 0.78], "900 K": [0.79, 0.79, 0.79, 0.81]}, "seebeck_mass_in_electron_masses": {"300 K": [2.5, 2.5, 2.4, 2.1], "600 K": [2.2, 2.2, 2.2, 2.0], "900 K": [2.1, 2.1, 2.1, 2.1]}, "highest_power_factor_over_relaxation_time_1e10_W_per_m_K2_s": {"300 K": 20, "600 K": 47, "900 K": 80}, "doping_at_that_power_factor_per_cm3": {"300 K": 2e+20, "600 K": 6e+20, "900 K": 1e+21}, "seebeck_coefficient_at_that_power_factor_microvolt_per_K": {"300 K": -155, "600 K": -152, "900 K": -151}, "gap_of_these_bands_eV": 3.67}, "structure": {"cell": {"a": 6.644}, "sites": [["Mg", "8c", 0.25, 0.25, 0.25], ["Os", "4a", 0, 0, 0], ["H", "24e", 0.2534, 0, 0]], "relaxed_in": "r²SCAN", "starting_structure": "a calculated one from the Materials Project"}, "ground_state": {"method": "r²SCAN", "program": "dft", "energy_above_hull_meV_per_atom": 0, "magnetic_order": "none"}, "notes_on_the_results": {"notes": ["The bands have a gap of 3.67 eV, against a gap of 3.83 eV without spin–orbit coupling.", "Within 0.3 eV of their bottom, the conduction bands have minima at X (3 valleys). Valleys with a barrier of under 15 meV between them count as one.", "The highest power factor is sought among the dopings of 10¹⁷ to 10²¹ per cm³ that give the coefficient the carriers' own sign, and leave the Fermi level within 0.5 eV of the gap. At 900 K it is still rising at one of those limits."]}, "run_times": {"this_property": ["r²SCAN+SOC single point with band energies, 2 runs (9 atoms, 5×5×5 k-mesh): 6 s (bands at 29 k-points) and 7 s (bands at 30 k-points) on 4 vCPUs (AMD EPYC).", "r²SCAN+SOC single point with band energies (9 atoms, 5×5×5 k-mesh, bands at 53 k-points): 6 s on 16 vCPUs (AMD EPYC).", "BoltzTraP2, band interpolation and Boltzmann transport (9 atoms, 5 bands, 88 irreducible k-points): 8 s on 4 vCPUs (AMD EPYC).", "BoltzTraP2, band interpolation and search for valleys (9 atoms, 5 bands, 88 irreducible k-points): 3 s on 4 vCPUs (AMD EPYC).", "Together these used 3.2 vCPU-minutes."]}}